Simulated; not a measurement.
{"formula": "YScAg4", "space_group": "P4/mmm", "property": "plasma frequency and Fermi velocity", "method": {"name": "r²SCAN", "program": "The DFT code and BoltzTraP2 26.3.1", "known_error": "In our tests on 28 metals, its plasma frequencies missed the measured ones by 13% in the median and were mostly too high, most of all in the magnets Fe and FeSn, at 1.7 and 2.6 times the measured."}, "notes": ["BoltzTraP2 interpolated the bands from 165 irreducible k-points. The sums over the Fermi surface are at 300 K, without spin–orbit coupling. The plasma frequency is Drude's, unscreened. All electrons are taken to have one mean free path λ, which isn't calculated. Correlations that make electrons heavier are left out."], "values": {"plasma_frequency_eV": 4.22, "rms_fermi_velocity_1e5_m_per_s": 5.83, "resistivity_times_mean_free_path_1e-16_ohm_m2": 17.3, "lowest_plasma_frequency_eV": 3.67, "highest_plasma_frequency_eV": 4.48, "resistivity_times_mean_free_path_along_best_axis_1e-16_ohm_m2": 15.9, "resistivity_times_mean_free_path_along_worst_axis_1e-16_ohm_m2": 21.2}, "structure": {"cell": {"a": 3.617, "c": 9.122}, "sites": [["Y", "1a", 0, 0, 0], ["Sc", "1d", 0.5, 0.5, 0.5], ["Ag", "2g", 0, 0, 0.34], ["Ag", "2h", 0.5, 0.5, 0.1813]], "relaxed_in": "r²SCAN", "starting_structure": "a calculated one from the Open Quantum Materials Database"}, "ground_state": {"method": "r²SCAN", "program": "dft", "energy_above_hull_meV_per_atom": 10, "magnetic_order": "none"}, "notes_on_the_results": {"notes": ["The plasma frequency is 4.48 eV in the ab plane and 3.67 along c, with a root mean square of 4.22. On their own k-mesh, these sums have 0.40 states per eV and atom at the Fermi level.", "The resistivity times λ is 15.9 × 10⁻¹⁶ Ω m² in the ab plane and 21.2 along c, with a harmonic mean of 17.3."]}, "run_times": {"this_property": ["r²SCAN single point with band energies, 2 runs (6 atoms, 384 k-points): 11 s (bands at 72 k-points) and 12 s (bands at 165 k-points) on 4 vCPUs (AMD EPYC).", "r²SCAN single point with band energies (6 atoms, 384 k-points, bands at 320 k-points): 10 s on 16 vCPUs (AMD EPYC).", "BoltzTraP2, band interpolation and Boltzmann transport, 2 runs (6 atoms): 6 s (3 bands, 72 irreducible k-points) and 6 s (4 bands, 165 irreducible k-points) on 4 vCPUs (AMD EPYC).", "Together these used 5.0 vCPU-minutes."]}}